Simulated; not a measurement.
{"formula": "BaYbCo4O7", "space_group": "Cc", "property": "a calculation that gave no result", "of": {"calculation": "an absorption spectrum", "settings": {"gap": "HSE06", "wavelength": 589, "thickness": 500}}, "method": {"name": "an absorption spectrum, for the crystal as relaxed in r²SCAN+U (U = 2.3 eV on Co)", "program": "dft"}, "notes": ["The remaining notes are on the crystal's structure and ground state.", "r²SCAN binds trivalent Yb too weakly, by about 0.6 eV for each Yb atom beyond its usual error, and divalent YbCl₂ by 0.4, in our tests against measurement. It also puts Yb's filled 4f levels too high, which narrows the gap of a compound of divalent Yb or closes it.", "Beside the open 4f shell of trivalent Ce, Eu or Yb, the gap in r²SCAN+U usually opens at the 4f levels, and was 4 to 8 times too narrow in our tests on five oxides.", "r²SCAN+U can choose the wrong magnetic order, or give one to a crystal that really has none.", "With a U, an order of the d orbitals can distort a crystal far more than it really does."], "structure": {"cell": {"a": 6.271, "b": 10.84, "c": 10.271, "beta": 90.37}, "sites": [["Ba", "4a", 0, 0.1669, 0], ["Yb", "4a", 0.0065, 0.1668, 0.379], ["Co", "4a", 0.008, 0.4949, 0.4403], ["Co", "4a", 0.2605, 0.0922, 0.6856], ["Co", "4a", 0.2736, 0.4201, 0.1893], ["Co", "4a", 0.4896, 0.1708, 0.187], ["O", "4a", 0.0045, 0.4969, 0.2475], ["O", "4a", 0.0394, 0.0049, 0.7563], ["O", "4a", 0.2662, 0.2613, 0.2737], ["O", "4a", 0.273, 0.2601, 0.7331], ["O", "4a", 0.2819, 0.1034, 0.5067], ["O", "4a", 0.2852, 0.4445, 0.0005], ["O", "4a", 0.4342, 0.1701, 0.0005]], "relaxed_in": "r²SCAN+U (U = 2.3 eV on Co)", "starting_structure": "a measured one from the Crystallography Open Database"}, "ground_state": {"method": "r²SCAN+U", "program": "dft", "energy_above_hull_meV_per_atom": 0, "magnetic_order": "ferrimagnetic"}, "notes_on_the_results": {"notes": ["The electrons settled in another state when the spectrum was calculated.", "The remaining notes are on the crystal's structure and ground state.", "The crystal's relaxation began in space group P31c with 26 atoms in the primitive cell, and didn't keep that symmetry.", "One structure of this formula that might lie lower, BaYbCo₄O₇ (from the Materials Project, space group Pna2_1, with 52 atoms in its primitive cell), went uncalculated, so the energy above the hull may be too low."]}, "run_times": {"this_calculation": ["HSE06 single point with band energies, with its SCF unconverged, 2 runs (26 atoms, 24 k-points, bands at 3 k-points, spin-polarised): 2.9 to 4.7 min each on 16 vCPUs (AMD EPYC).", "PBEsol+U single point, 2 runs (26 atoms, 12 k-points, spin-polarised): 1.9 to 2.1 min each on 4 vCPUs (AMD EPYC).", "PBEsol+U search for the lowest filling of the orbitals (26 atoms, 12 k-points, spin-polarised, light settings): 5.2 min on 4 vCPUs (AMD EPYC).", "HSE06 single point with band energies (26 atoms, 24 k-points, bands at 3 k-points, spin-polarised): 52 min on 16 vCPUs (AMD EPYC).", "r²SCAN+U single point with independent-particle optics, with its SCF unconverged, 3 runs (26 atoms, 120 k-points, spin-polarised): from 10 min to 18 min (both of those: 136 empty bands) on 16 vCPUs (AMD EPYC), summing to 39 min.", "r²SCAN+U single point with independent-particle optics (26 atoms, 120 k-points, 1 k-point for the optics, 94 empty bands, spin-polarised): 11 min on 32 vCPUs (AMD EPYC).", "Together these used 33 vCPU-hours."]}}